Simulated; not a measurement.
{"formula": "YCuGa2Al", "space_group": "I-4m2", "property": "orbital make-up of the electronic states", "method": {"name": "r²SCAN, with Löwdin's projections of the states", "program": "our DFT code", "known_error": "In our tests on 61 crystals, our DFT code and VASP agreed within 0.05 eV on a centre and 1 point on a share nine times in ten, but another choice of orbitals often changes a share by 10 to 60% of itself, and typically moves a centre by 0.1 eV, or by 0.3 for an early metal's d and 0.7 for a metal's p."}, "notes": ["Our DFT code projects the states on free atoms' orbitals, made orthogonal by Löwdin's method, and our own script averages over energy, so counts and shares are approximate.", "A shell's centre is the mean energy of the middle 80% of its filled states, over all its element's atoms, and its marks are the means around their 10% and 90% points. Its count includes its share of the bonds, so a formally empty shell has one too.", "Energies are from the Fermi level, and states are counted down to −12 eV, or −17 for Y 4d, Ga 4s, Ga 4p and Al 3p. A shell may have gaps between its marks, so its centre is a mean and needn't be a level. Weight in a distant band can pull a mark far out, and the centre too.", "Densities of states are of both spins, and are converged to about 5%, except beside narrow peaks and in dips. Those at the Fermi level are averaged over about 0.1 eV, so beside a steep edge they take in its tail.", "The rest of the states lies in shells that aren't named, such as most elements' outer s, or in no orbital, as between the atoms. Most metals' empty p shells aren't projected on, so their neighbours' counts and shares take in part of that weight.", "The d shell of Y is wide enough to take in part of the neighbours' states, so its weight in the filled states and at the Fermi level can be too high."], "values": {"filled_shells": {"Y 4d": {"electrons_per_atom": 2.1, "centre_eV": -2.46, "lower_mark_eV": -7.2, "upper_mark_eV": -0.5}, "Cu 3d": {"electrons_per_atom": 9.7, "centre_eV": -3.49, "lower_mark_eV": -4.2, "upper_mark_eV": -2.5}, "Ga 4s": {"electrons_per_atom": 1.0, "centre_eV": -7.45, "lower_mark_eV": -9.7, "upper_mark_eV": -3.0}, "Ga 4p": {"electrons_per_atom": 2.5, "centre_eV": -3.21, "lower_mark_eV": -7.2, "upper_mark_eV": -0.9}, "Al 3p": {"electrons_per_atom": 2.2, "centre_eV": -4.02, "lower_mark_eV": -8.5, "upper_mark_eV": -1.1}}, "states_at_the_fermi_level_per_eV_per_atom": 0.19, "mean_states_per_eV_per_atom_in_ranges_from_the_fermi_level": {"−1.5 to 0 eV": 0.37, "−0.3 to 0 eV": 0.21, "0 to 0.3 eV": 0.18, "0 to 1.5 eV": 0.29}, "shares_at_the_fermi_level_percent": {"Y 4d": 41, "Ga 4p": 32, "Al 3p": 11, "Cu 3d": 7, "Ga 4s": 2, "the rest": 7}, "states_at_the_fermi_level_per_eV_per_atom_of_its_element": {"Y 4d": 0.39, "Cu 3d": 0.061, "Ga 4s": 0.01, "Ga 4p": 0.15, "Al 3p": 0.1}}, "structure": {"cell": {"a": 4.031, "c": 10.81}, "sites": [["Y", "2a", 0, 0, 0], ["Cu", "2c", 0, 0.5, 0.25], ["Ga", "4e", 0, 0, 0.3877], ["Al", "2d", 0, 0.5, 0.75]], "relaxed_in": "r²SCAN", "starting_structure": "a calculated one from the Alexandria database"}, "ground_state": {"method": "r²SCAN", "program": "our DFT code", "energy_above_hull_meV_per_atom": 12, "magnetic_order": "none"}, "notes_on_the_results": {"notes": ["Within 1.5 eV of the Fermi level the density of states, per eV and atom and averaged over about 0.1 eV, is highest (0.57) at the lower end of that range. Within 1.5 eV of the Fermi level it is lowest (0.18) at +0.15 eV."]}, "run_times": {"this_property": ["Our DFT code, r²SCAN single point with density of states (5 atoms, 10×10×10 k-mesh, 17×17×17 k-mesh for the density of states): 49 s on 4 vCPUs (AMD EPYC)."]}}